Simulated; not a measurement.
{"formula": "Tl2HgBr2", "space_group": "P2_1/m", "property": "orbital make-up of the electronic states", "method": {"name": "r²SCAN+rVV10, with Löwdin's projections of the states", "program": "our DFT code", "known_error": "In our tests on 61 crystals, our DFT code and VASP agreed within 0.05 eV on a centre and 1 point on a share nine times in ten, but another choice of orbitals often changes a share by 10 to 60% of itself, and typically moves a centre by 0.1 eV, or by 0.3 for an early metal's d and 0.7 for a metal's p."}, "notes": ["Our DFT code projects the states on free atoms' orbitals, made orthogonal by Löwdin's method, and our own script averages over energy, so counts and shares are approximate.", "A shell's centre is the mean energy of the middle 80% of its filled states, over all its element's atoms, and its marks are the means around their 10% and 90% points. Its count includes its share of the bonds, so a formally empty shell has one too.", "Energies are from the valence-band top, and states are counted down to −17 eV. A shell may have gaps between its marks, so its centre is a mean and needn't be a level. Weight in a distant band can pull a mark far out, and the centre too.", "The shares of the highest filled and the lowest empty state are means over any states that are degenerate with them. Those within 0.3 eV can differ, since a flatter band nearby can outweigh that state.", "These states are calculated without spin–orbit coupling, which would split Br 4p, Hg 5d and Tl 6p.", "The remaining notes are on the crystal's structure and ground state.", "Without spin–orbit coupling, the gap in r²SCAN+rVV10 of a halide of Tl or Pb is typically about 10% too narrow.", "With spin–orbit coupling a gap in r²SCAN+rVV10 is usually too narrow, so it needn't be nearer the real one than the gap without."], "caution": "Some of these results are doubtful; see the notes after them.", "structure": {"cell": {"a": 6.245, "b": 4.746, "c": 11.346, "beta": 97.36}, "sites": [["Tl", "2e", 0.0731, 0.25, 0.1709], ["Tl", "2e", 0.3273, 0.25, 0.5552], ["Hg", "2e", 0.6318, 0.25, 0.9508], ["Br", "2e", 0.5987, 0.25, 0.2613], ["Br", "2e", 0.8789, 0.25, 0.6479]], "relaxed_in": "r²SCAN+rVV10", "starting_structure": "a calculated one from the Alexandria database"}, "values": {"filled_shells": {"Tl 6s": {"electrons_per_atom": 1.9, "centre_eV": -4.57, "lower_mark_eV": -6.3, "upper_mark_eV": -1.3}, "Tl 6p": {"electrons_per_atom": 1.0, "centre_eV": null, "lower_mark_eV": null, "upper_mark_eV": -1.6}, "Hg 5d": {"electrons_per_atom": 10.0, "centre_eV": -5.96, "lower_mark_eV": -6.4, "upper_mark_eV": -5.6}, "Br 4p": {"electrons_per_atom": 5.4, "centre_eV": -2.48, "lower_mark_eV": -4.6, "upper_mark_eV": -1.4}}, "shares_within_0.3_eV_of_the_valence_band_top_percent": {"Tl 6s": 25, "Br 4p": 16, "Tl 6p": 9, "the rest": 51}, "shares_within_0.3_eV_of_the_conduction_band_bottom_percent": {"Tl 6p": 67, "Br 4p": 9, "Tl 6s": 2, "the rest": 22}, "shares_of_the_highest_filled_state_percent": {"Tl 6s": 28, "Br 4p": 17, "Tl 6p": 7, "the rest": 48}, "shares_of_the_lowest_empty_state_percent": {"Tl 6p": 70, "Br 4p": 7, "Tl 6s": 2, "the rest": 21}}, "ground_state": {"method": "r²SCAN+rVV10", "program": "our DFT code", "energy_above_hull_meV_per_atom": 86, "magnetic_order": "none"}, "notes_on_the_results": {"notes": ["Part of Tl 6p lies far down, among the s bands, which pull its lower mark down to −14.0 eV, and can pull its centre too, which comes out at −4.28 eV, so neither is given as a value.", "The rest of the states lies in shells that aren't named, such as most elements' outer s, or in no orbital, as between the atoms. At the valence-band top it is so large that the named shells are a poor description. Most metals' empty p shells aren't projected on, so their neighbours' counts and shares take in part of that weight.", "The remaining notes are on the crystal's structure and ground state.", "The crystal's relaxation moved far from the starting structure.", "The crystal's strongest bonds, judged by their lengths, formed layers before its relaxation, and now form a three-dimensional network."]}, "run_times": {"this_property": ["Our DFT code, r²SCAN+rVV10 single point with density of states (10 atoms, 72 k-points, 540-point k-mesh for the density of states): 36 s on 16 vCPUs (Intel Xeon)."]}}